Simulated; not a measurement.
{"material": "amorphous SiO₂/largely crystalline HfO₂ with an oxide layer of 50% Ba and 50% Nb", "family": "dipole layers between amorphous silica and largely crystalline hafnia", "design": {"dopant": "Ba", "codopant": "Nb", "share": 50}, "added_cations_1e14_per_cm2": {"Ba": 3.63, "Nb": 3.63}, "method": "Learned potentials made this structure. NEP89 quenched the two films, and PET-MAD relaxed them, and then, with every mass set to 25 u, melted the middle of the stack at 5000 K, held it at 3200 K for 4.5 ps, cooled it to 1400 K in 9 ps and then to 100 K, and relaxed it. r²SCAN at 500 eV (PAW, Γ point, dipole correction) then relaxed it for up to 12 steps, towards 0.12 eV/Å. Atoms tagged 0 stayed where the potentials put them, and those tagged 2 moved as one body. The undoped stacks' and crystalline oxides' values were calculated beforehand in the DFT code, with the same PAW files. A threshold shift is the vacuum step of a blank, which is the same stack with a layer of HfO₂, less this stack's.", "check_against_measurements": "This method missed its check: for six elements, differences between mean shifts were 0.32 V off, where 0.25 was allowed and predicting no change gives 0.44. That supports a large change's direction, and not its size. The other quantities are unchecked. No measured shift was compared for Ba. No measured shift was compared for Nb.", "limits": "There is no silicon channel, gate metal or fixed charge, and the layer was put at the interface by hand. The potentials have no explicit long-range electrostatics. PET-MAD's energies favour large dipoles more than r²SCAN's do, so it probably exaggerates differences between layers. The slab's free faces can set its gap. The melt's height is fixed by an assumed volume for each oxide, which the added thickness mostly repeats.", "note": "This is one small glass. Its step scatters from glass to glass by 0.6 to 1.2 V, depending on the layer, so only the mean of many is a prediction. A state's shares are as the DFT code divides it among the atoms, and another division would give other shares.", "zero_of_the_shifts": "The blank only adds HfO₂ to HfO₂, which should shift nothing, yet its vacuum step lies 0.26 ± 0.05 V from that of the stack with no layer, for an unknown cause. So the zero of these shifts is unsure by about that much, and those from the blank were mostly more negative than the measured ones.", "threshold_shift_of_all_cells_V": {"mean": -0.804, "standard_error": 0.074, "cells": 128, "mean_from_the_stack_with_no_layer": -0.539}, "r2SCAN": {"vacuum_step_hafnia_less_silica_eV": 0.422, "slab_gap_eV": 3.522, "highest_filled_state_shares": {"Si": 0.0, "O": 0.92, "Hf": 0.04, "Ba": 0.03, "Nb": 0.01}, "lowest_empty_state_shares": {"Si": 0.0, "O": 0.33, "Hf": 0.03, "Ba": 0.02, "Nb": 0.61}, "threshold_shift_V": -1.67, "largest_force_left_eV_per_angstrom": 0.081, "dopants": {"Ba": {"effective_coordination_number": 5.56, "oxygen_bond_angstrom": 2.708, "share_of_its_oxygens_on_Si": 0.4, "share_of_its_oxygens_on_Hf": 0.5}, "Nb": {"effective_coordination_number": 4.75, "oxygen_bond_angstrom": 1.951, "share_of_its_oxygens_on_Si": 0.1, "share_of_its_oxygens_on_Hf": 0.65}}, "Si_O_Si_bridges": 45, "oxygens_on_one_Si": 6, "O_O_bonds": 0}, "structure_from_the_learned_potentials": {"cell_angstrom": [10.5, 10.5, 30.0], "elements": "Si O O O O O O Si O Si O O Si O Si Si O O O O O O O Si O Si Si Si O Si O O Si O Si O O O Si Si O O O O O O Si Si O O O O O O Si Si O O O O O Si Si O O O O Si O Si O Si Hf O O Hf O O Hf Hf Hf O O Hf O O Hf O O O O O O Hf Hf O O Hf O O O O O O O O Hf O O Hf O O Hf Hf O O Hf O O O O O O Hf O Hf O O O Hf O O O Hf Hf Hf Hf O O O O O Hf Hf Ba O Nb Nb O O O O Ba Nb Ba O O O O O O Ba O O O Nb", "tags": "1110101010101110100110010101011000111110100101100001110011010011010000012111122211122211212122121112111211122212212212112221211112122121212122221111111111111111111111", "positions_angstrom": [[7.83, 3.046, 13.704], [4.199, 6.131, 13.601], [5.513, 1.896, 16.175], [4.388, 4.452, 6.265], [2.852, 7.81, 12.062], [7.135, 4.186, 6.198], [2.568, 3.67, 11.606], [8.097, 5.47, 6.574], [7.33, 2.332, 12.343], [2.338, 1.19, 6.01], [6.381, 1.417, 10.014], [5.652, 2.505, 7.643], [5.717, 7.443, 9.796], [9.506, 8.236, 9.618], [8.955, 4.743, 11.648], [0.326, 8.301, 8.635], [8.167, 8.777, 11.923], [5.387, 7.601, 8.243], [7.51, 8.94, 7.176], [6.288, 0.085, 12.352], [4.701, 6.666, 10.81], [2.685, 3.723, 7.978], [7.8, 0.941, 7.767], [1.276, 4.211, 10.793], [9.202, 10.196, 5.621], [6.129, 1.526, 11.617], [0.176, 9.542, 5.952], [1.623, 7.466, 11.068], [9.549, 5.746, 5.873], [3.093, 2.099, 11.575], [9.082, 6.333, 11.568], [5.148, 8.707, 5.981], [6.307, 1.23, 8.414], [0.181, 9.492, 7.567], [4.326, 7.126, 12.361], [6.652, 3.652, 14.607], [0.298, 8.132, 11.86], [7.124, 6.658, 9.917], [7.359, 5.196, 9.278], [5.132, 10.328, 6.238], [8.868, 2.148, 14.546], [1.743, 5.409, 6.038], [5.978, 4.854, 8.479], [1.455, 5.868, 10.702], [0.517, 6.892, 7.845], [3.135, 1.698, 9.942], [6.199, 3.31, 16.168], [0.481, 6.482, 6.271], [0.49, 7.967, 5.485], [2.345, 2.781, 5.552], [3.814, 0.568, 5.692], [6.027, 8.931, 10.356], [1.607, 8.326, 9.668], [10.373, 4.012, 11.583], [2.765, 4.144, 6.407], [6.256, 7.944, 6.913], [7.909, 4.265, 10.487], [5.584, 8.132, 12.775], [8.501, 5.274, 8.149], [4.693, 2.145, 11.973], [6.557, 0.323, 5.575], [7.849, 10.387, 6.506], [6.541, 9.087, 11.88], [2.244, 1.231, 12.602], [1.267, 0.123, 5.38], [1.048, 3.134, 9.568], [5.297, 0.058, 7.863], [2.272, 2.344, 8.723], [1.971, 1.234, 7.593], [5.749, 4.013, 7.089], [7.004, 6.656, 6.294], [9.311, 7.867, 11.188], [9.91, 2.195, 24.184], [4.341, 9.106, 18.898], [7.086, 4.006, 20.922], [0.322, 5.737, 20.448], [9.746, 0.49, 20.631], [3.513, 3.944, 24.611], [2.07, 7.442, 23.089], [4.661, 5.692, 24.177], [3.062, 3.816, 19.295], [3.287, 6.988, 17.04], [9.608, 9.289, 18.782], [9.909, 5.694, 24.193], [5.91, 5.693, 22.592], [5.952, 0.442, 24.559], [0.405, 2.174, 20.464], [1.784, 3.99, 20.89], [8.761, 7.445, 24.62], [4.508, 7.442, 20.741], [8.764, 0.451, 24.619], [1.769, 0.398, 20.96], [8.762, 3.943, 24.615], [4.659, 9.19, 24.183], [5.625, 9.166, 20.525], [0.66, 9.188, 22.608], [7.601, 3.584, 17.008], [8.192, 4.022, 19.195], [2.474, 4.058, 17.364], [0.704, 3.946, 24.558], [7.034, 7.442, 20.932], [7.017, 9.259, 19.067], [9.76, 3.918, 20.583], [3.188, 9.191, 22.795], [0.349, 7.358, 16.635], [9.258, 8.878, 14.941], [3.053, 0.378, 18.997], [8.44, 2.195, 22.796], [0.704, 0.444, 24.558], [7.326, 7.444, 23.086], [6.938, 2.166, 19.18], [3.512, 7.442, 24.61], [9.911, 9.194, 24.195], [5.612, 5.681, 20.511], [8.439, 9.196, 22.808], [3.184, 5.693, 22.794], [9.37, 1.968, 16.604], [0.667, 2.193, 22.602], [4.606, 3.797, 20.841], [7.017, 0.468, 20.991], [0.658, 5.697, 22.606], [3.191, 2.191, 22.801], [5.953, 3.949, 24.558], [8.242, 0.449, 19.258], [3.513, 0.44, 24.614], [0.474, 9.232, 20.461], [2.197, 5.481, 15.228], [5.077, 4.541, 16.313], [1.798, 9.152, 18.962], [7.327, 0.445, 23.091], [1.797, 7.415, 20.913], [8.438, 5.696, 22.805], [5.952, 7.439, 24.554], [3.09, 7.442, 19.199], [7.324, 3.946, 23.086], [8.253, 7.446, 19.221], [4.659, 2.192, 24.19], [1.741, 2.08, 19.009], [5.913, 2.199, 22.607], [4.085, 5.581, 19.161], [0.703, 7.445, 24.567], [5.913, 9.188, 22.601], [2.075, 3.942, 23.085], [2.076, 0.441, 23.087], [8.116, 6.086, 15.494], [8.155, 0.511, 17.152], [5.58, 2.134, 20.504], [1.234, 5.407, 16.802], [0.112, 0.451, 16.168], [8.242, 7.914, 17.172], [9.753, 7.5, 20.634], [1.52, 5.904, 18.822], [0.013, 0.1, 13.433], [4.215, 6.132, 15.657], [5.72, 9.786, 16.659], [3.307, 0.346, 17.099], [4.549, 0.474, 20.649], [10.374, 4.181, 16.425], [9.476, 2.257, 18.665], [9.384, 5.703, 18.86], [8.464, 4.461, 13.161], [2.992, 2.208, 15.6], [4.302, 2.226, 18.982], [6.917, 5.747, 18.952], [5.636, 7.249, 15.625], [9.814, 8.935, 16.665]]}, "structure_after_r2SCAN": {"cell_angstrom": [10.5, 10.5, 30.0], "elements": "Si O O O O O O Si O Si O O Si O Si Si O O O O O O O Si O Si Si Si O Si O O Si O Si O O O Si Si O O O O O O Si Si O O O O O O Si Si O O O O O Si Si O O O O Si O Si O Si Hf O O Hf O O Hf Hf Hf O O Hf O O Hf O O O O O O Hf Hf O O Hf O O O O O O O O Hf O O Hf O O Hf Hf O O Hf O O O O O O Hf O Hf O O O Hf O O O Hf Hf Hf Hf O O O O O Hf Hf Ba O Nb Nb O O O O Ba Nb Ba O O O O O O Ba O O O Nb", "tags": "1110101010101110100110010101011000111110100101100001110011010011010000012111122211122211212122121112111211122212212212112221211112122121212122221111111111111111111111", "positions_angstrom": [[7.73, 3.035, 13.563], [4.08, 5.985, 13.459], [5.23, 1.816, 15.84], [4.388, 4.452, 6.265], [2.879, 7.835, 11.996], [7.135, 4.186, 6.198], [2.589, 3.687, 11.559], [8.097, 5.47, 6.574], [7.342, 2.291, 12.187], [2.338, 1.19, 6.01], [6.351, 1.358, 10.0], [5.652, 2.505, 7.643], [5.696, 7.43, 9.794], [9.5, 8.239, 9.594], [8.961, 4.758, 11.633], [0.326, 8.301, 8.635], [8.139, 8.782, 11.851], [5.387, 7.601, 8.243], [7.51, 8.94, 7.176], [6.226, 0.042, 12.356], [4.682, 6.602, 10.753], [2.685, 3.723, 7.978], [7.8, 0.941, 7.767], [1.282, 4.231, 10.782], [9.202, 10.196, 5.621], [6.091, 1.474, 11.597], [0.176, 9.542, 5.952], [1.622, 7.482, 11.05], [9.549, 5.746, 5.873], [3.082, 2.107, 11.541], [9.082, 6.343, 11.539], [5.148, 8.707, 5.981], [6.307, 1.23, 8.414], [0.181, 9.492, 7.567], [4.3, 7.046, 12.309], [6.452, 3.567, 14.351], [0.294, 8.147, 11.832], [7.12, 6.669, 9.903], [7.358, 5.205, 9.28], [5.132, 10.328, 6.238], [8.751, 2.127, 14.395], [1.743, 5.409, 6.038], [5.978, 4.854, 8.479], [1.452, 5.886, 10.666], [0.517, 6.892, 7.845], [3.145, 1.694, 9.916], [5.917, 3.225, 15.887], [0.481, 6.482, 6.271], [0.49, 7.967, 5.485], [2.345, 2.781, 5.552], [3.814, 0.568, 5.692], [5.964, 8.917, 10.362], [1.611, 8.344, 9.646], [10.384, 4.033, 11.58], [2.765, 4.144, 6.407], [6.256, 7.944, 6.913], [7.929, 4.27, 10.462], [5.588, 8.023, 12.745], [8.501, 5.274, 8.149], [4.673, 2.124, 11.95], [6.557, 0.323, 5.575], [7.849, 10.387, 6.506], [6.508, 9.046, 11.879], [2.185, 1.258, 12.535], [1.267, 0.123, 5.38], [1.047, 3.128, 9.566], [5.297, 0.058, 7.863], [2.272, 2.344, 8.723], [1.971, 1.234, 7.593], [5.749, 4.013, 7.089], [7.004, 6.656, 6.294], [9.305, 7.873, 11.17], [9.366, 2.202, 23.864], [3.836, 9.114, 18.583], [6.543, 3.995, 20.601], [-0.184, 5.732, 20.134], [9.24, 0.493, 20.37], [2.968, 3.951, 24.291], [1.526, 7.449, 22.769], [4.117, 5.699, 23.857], [2.571, 3.851, 18.957], [2.749, 6.97, 16.786], [9.113, 9.282, 18.537], [9.364, 5.701, 23.873], [5.366, 5.7, 22.272], [5.408, 0.449, 24.238], [-0.068, 2.184, 20.149], [1.271, 3.982, 20.562], [8.217, 7.452, 24.3], [3.991, 7.455, 20.438], [8.22, 0.458, 24.299], [1.258, 0.428, 20.606], [8.218, 3.95, 24.294], [4.115, 9.196, 23.863], [5.108, 9.178, 20.208], [0.116, 9.194, 22.288], [7.292, 3.518, 16.756], [7.712, 4.019, 18.926], [2.229, 4.193, 16.95], [0.159, 3.953, 24.237], [6.51, 7.448, 20.606], [6.524, 9.273, 18.768], [9.243, 3.938, 20.31], [2.644, 9.198, 22.475], [-0.122, 7.346, 16.353], [8.907, 9.0, 14.683], [2.556, 0.384, 18.644], [7.895, 2.202, 22.475], [0.16, 0.451, 24.237], [6.781, 7.451, 22.766], [6.452, 2.163, 18.856], [2.968, 7.449, 24.29], [9.367, 9.2, 23.874], [5.113, 5.695, 20.191], [7.894, 9.203, 22.488], [2.64, 5.7, 22.474], [9.1, 1.93, 16.448], [0.123, 2.2, 22.282], [4.072, 3.803, 20.506], [6.482, 0.48, 20.673], [0.114, 5.704, 22.286], [2.647, 2.198, 22.481], [5.409, 3.956, 24.238], [7.76, 0.446, 19.0], [2.969, 0.447, 24.294], [-0.022, 9.233, 20.154], [1.818, 5.624, 14.856], [4.818, 4.449, 16.047], [1.289, 9.162, 18.624], [6.782, 0.452, 22.771], [1.273, 7.42, 20.58], [7.893, 5.702, 22.484], [5.408, 7.446, 24.233], [2.592, 7.451, 18.9], [6.779, 3.952, 22.766], [7.76, 7.458, 18.935], [4.115, 2.199, 23.87], [1.247, 2.132, 18.625], [5.369, 2.206, 22.287], [3.623, 5.605, 18.842], [0.158, 7.452, 24.247], [5.369, 9.195, 22.28], [1.53, 3.949, 22.765], [1.532, 0.448, 22.767], [7.68, 6.001, 15.457], [7.833, 0.482, 16.873], [5.07, 2.149, 20.167], [0.861, 5.496, 16.462], [-0.182, 0.388, 16.049], [7.779, 7.981, 16.877], [9.24, 7.49, 20.341], [1.062, 5.822, 18.518], [-0.123, 0.151, 13.358], [3.79, 6.02, 15.522], [5.315, 9.752, 16.374], [2.876, 0.345, 16.756], [4.025, 0.496, 20.301], [10.068, 4.182, 16.178], [9.018, 2.249, 18.467], [8.89, 5.711, 18.538], [8.396, 4.458, 13.107], [2.746, 2.256, 15.329], [3.814, 2.253, 18.619], [6.438, 5.747, 18.63], [5.131, 7.207, 15.55], [9.388, 8.98, 16.42]]}, "run_times": ["melt and quench of 2 cells with the learned potential PET-MAD, 64 runs (166 atoms): 2,887 to 5,037 s each on 4 vCPUs (AMD EPYC, Intel Xeon).", "r²SCAN relaxation, 128 runs (166 atoms): 111 to 1,310 s each on 16 vCPUs (AMD EPYC, Intel Xeon).", "HSE06 single point, 4 runs (166 atoms): 377 to 458 s each on 16 vCPUs (AMD EPYC)."]}